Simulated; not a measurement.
{"material": "amorphous La₆₅Al₃₅ oxide", "nominal_atomic_percent": {"Al": 14.0, "La": 26.0, "O": 60.0}, "how_its_cells_were_made": "The learned potential PET-MAD-S 1.6 cooled 6 melts of about 100 atoms (starting temperature 3800 to 4100 K) at 83 to 89 K/ps, with its pressure corrected to DFT's, to 45% of their starting temperature, and then to 300 K in a few ps. VASP, in r²SCAN+rVV10 without spin, then relaxed each glass's atoms and volume at 0 K. Springs kept the hot anions from pairing. So fast a quench leaves more disorder than a real glass has, and the composition may really crystallise or unmix.", "cells": 6, "density": {"method": "The volume that VASP's r²SCAN+rVV10 gave after the learned potential's quench.", "known_error": "It was 4% from the measured density (root mean square) in 45 oxide glasses and dense films.", "g_per_cm3": 5.39}, "thermal_conductivity": {"method": "Calculated by the harmonic theory of Allen and Feldman, in r²SCAN+rVV10 without spin, by our plane-wave PAW DFT code. That relaxed each cell's atoms again at its volume, to 0.003 eV/Å, and found its force constants by perturbation theory, at 500 eV and Γ. They were interpolated to 4×4×4 wavevectors, with the long-ranged forces of the Born charges. A mode's diffusivity sums its couplings to the others by the heat flux, and we gave that sum's delta function a Gaussian's standard deviation of 0.95 to 0.96 meV, which is four spacings of the lower half of the modes. The modes have Bose–Einstein statistics, and the structure is frozen at every temperature. Anharmonicity, the long free paths of sound waves, any electrons' heat and a film's interfaces are left out.", "known_error": "It usually reads low, and it failed its check on films. For about 55 bulk oxide glasses at room temperature, it gave a median 0.8 of the measured value, and 0.65 to 1.1 for eight in ten. About a quarter of those were measured as diffusivities, which we multiplied by our own heat capacities. For 19 oxide and nitride films the median was 0.8 too, but that range was 0.5 to 1.6, and it predicted the changes between one laboratory's films no better than assuming none. In–Zn and In–Ga–Zn oxides read 0.45 to 0.75, and no oxide of Hf or Zr could be checked. Other temperatures are nearly unchecked, and the cold values can be much lower still, as Si₃N₄'s was at 100 K.", "numerical_tests": "In tests on three to fourteen oxide cells each, other k-points, a higher cutoff or HSE06 moved the value at 300 K by under 2%. Twice the atoms moved Al₂O₃'s by 2%, and SiO₂'s by −1 ± 8%. VASP's force constants, with our own sum, agreed within 3% in two cells.", "cautions": ["Some of these results are doubtful; see the notes after them."], "at_300_k_w_per_m_k": 0.734, "its_standard_error_over_the_cells": 0.007, "by_cell_at_300_k_w_per_m_k": {"1": 0.764, "2": 0.731, "3": 0.718, "4": 0.74, "5": 0.729, "6": 0.724}, "thermal_diffusivity_at_300_k_mm2_per_s": 0.346, "by_temperature_w_per_m_k": {"100 K": 0.398, "150 K": 0.537, "200 K": 0.63, "250 K": 0.692, "300 K": 0.734, "400 K": 0.785, "500 K": 0.813, "600 K": 0.829}, "notes_on_the_results": {"cautions": ["In cells 3 and 6, some interpolated modes away from Γ are imaginary, and are left out."]}}, "minimum_thermal_conductivity": {"method": "Cahill and Pohl's formula, for comparison, with the speeds of sound from Voigt's averages of VASP's r²SCAN+rVV10 elastic constants. For those a learned potential proposed how the ions follow a strain.", "known_error": "For about 75 oxides and nitrides, the value at 300 K was a median 1.0 times the measured one, and 0.7 to 1.6 for eight in ten. Such cells' Young's moduli average about a fifth under the measured ones, so the speeds are probably a tenth low.", "longitudinal_and_transverse_speeds_km_per_s": [4.9, 2.47], "at_300_k_w_per_m_k": 0.81, "at_high_temperature_w_per_m_k": 0.89}, "thermodynamics": {"method": "Our harmonic sums over the same r²SCAN+rVV10 modes of our DFT code, at constant volume.", "known_error": "They weren't checked against measurements. They leave out anharmonicity, expansion, the glass transition and the configurational entropy.", "heat_capacity_j_per_g_k": {"100 K": 0.185, "150 K": 0.264, "200 K": 0.321, "250 K": 0.363, "300 K": 0.393, "400 K": 0.432, "500 K": 0.454, "600 K": 0.468}, "vibrational_entropy_at_300_k_j_per_k_and_mole_of_atoms": 22.5, "zero_point_energy_mev_per_atom": 63.1}, "vibrations": {"method": "Our sums over the same harmonic r²SCAN+rVV10 modes and Allen–Feldman diffusivities of our DFT code, with the cells pooled. A participation ratio is 1 where all atoms share a mode's energy equally.", "known_error": "They weren't checked against measurements. In four cells of various glasses, VASP's wavenumbers agreed within about 5 cm⁻¹ (root mean square). So small a cell describes the lowest band poorly, and overstates a localised mode's participation ratio.", "columns": ["per cent of the modes", "their mean diffusivity in mm²/s", "per cent of the conductivity at 300 K", "their mean participation ratio at Γ", "per cent of the infrared intensity at Γ, by the Born charges of every cell"], "by_wavenumber_per_cm": {"0 to 50": [2.6, 0.767, 7.3, 0.18, 0.4], "50 to 100": [9.9, 0.471, 17.0, 0.23, 1.6], "100 to 150": [11.1, 0.388, 15.4, 0.3, 4.4], "150 to 200": [10.2, 0.308, 11.0, 0.4, 9.1], "200 to 250": [9.2, 0.282, 8.7, 0.43, 12.5], "250 to 300": [9.0, 0.305, 8.9, 0.37, 12.1], "300 to 350": [8.2, 0.344, 8.5, 0.36, 10.0], "350 to 400": [7.2, 0.377, 7.7, 0.38, 8.7], "400 to 450": [5.7, 0.372, 5.6, 0.4, 6.2], "450 to 500": [4.8, 0.36, 4.2, 0.35, 3.5], "500 to 550": [3.8, 0.272, 2.3, 0.27, 2.5], "550 to 600": [2.1, 0.118, 0.5, 0.16, 1.6], "600 to 650": [1.9, 0.076, 0.3, 0.11, 2.3], "650 to 700": [3.0, 0.113, 0.6, 0.12, 5.3], "700 to 750": [3.8, 0.129, 0.7, 0.13, 6.8], "750 to 800": [3.4, 0.155, 0.7, 0.13, 6.3], "800 to 850": [2.5, 0.139, 0.4, 0.09, 4.0], "850 to 900": [0.9, 0.095, 0.1, 0.05, 1.7], "900 to 950": [0.5, 0.045, 0.0, 0.02, 1.0], "950 to 1000": [0.1, 0.024, 0.0, 0.02, 0.3]}}, "dielectric_response": {"method": "Perturbation theory in r²SCAN+rVV10 by our DFT code, on a shifted 2×2×2 mesh, with the ions' part from the harmonic modes at Γ. One soft mode can dominate that part in a cell, so these are medians over every cell.", "known_error": "These weren't themselves checked against measurements. In 356 oxide cells both constants were a median 2% above those of a method in VASP, whose static constant erred by about 25% against measured oxides. That one was 1.6 to 1.8 times too high for five of nine films with much La or Zr, and only 0.4 to 0.6 of the four highest measured constants, those of Nb₂O₅, SrTa₂O₆, LaLuO₃ and a bismuth borate.", "electronic_dielectric_constant": 3.78, "static_dielectric_constant": 20.5, "mean_born_charges_e": {"Al": 2.64, "La": 3.99, "O": -2.34}}, "run_times": ["r²SCAN+rVV10 relaxation, perturbation theory with a field and Allen–Feldman sums in our DFT code, 6 runs (100 atoms): 558 to 619 s each on 16 vCPUs (AMD EPYC)."]}